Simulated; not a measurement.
{"formula": "Mg7Sn", "space_group": "P-6m2", "property": "orbital make-up of the electronic states", "method": {"name": "r²SCAN, with Löwdin's projections of the states", "program": "our DFT code", "known_error": "In our tests on 61 crystals, our DFT code and VASP agreed within 0.05 eV on a centre and 1 point on a share nine times in ten, but another choice of orbitals often changes a share by 10 to 60% of itself, and typically moves a centre by 0.1 eV, or by 0.3 for an early metal's d and 0.7 for a metal's p."}, "notes": ["Our DFT code projects the states on free atoms' orbitals, made orthogonal by Löwdin's method, and our own script averages over energy, so counts and shares are approximate.", "A shell's centre is the mean energy of the middle 80% of its filled states, over all its element's atoms, and its marks are the means around their 10% and 90% points. Its count includes its share of the bonds, so a formally empty shell has one too.", "Energies are from the Fermi level, and states are counted down to −17 eV. A shell may have gaps between its marks, so its centre is a mean and needn't be a level. Weight in a distant band can pull a mark far out, and the centre too.", "Densities of states are of both spins, and are converged to about 5%, except beside narrow peaks and in dips. Those at the Fermi level are averaged over about 0.1 eV, so beside a steep edge they take in its tail.", "These states are calculated without spin–orbit coupling, which would split Sn 5p."], "caution": "Some of these results are doubtful; see the notes after them.", "values": {"filled_shells": {"Sn 5s": {"electrons_per_atom": 1.9, "centre_eV": -7.52, "lower_mark_eV": -8.8, "upper_mark_eV": -2.8}, "Sn 5p": {"electrons_per_atom": 4.1, "centre_eV": -2.99, "lower_mark_eV": -5.3, "upper_mark_eV": -0.7}}, "states_at_the_fermi_level_per_eV_per_atom": 0.43, "mean_states_per_eV_per_atom_in_ranges_from_the_fermi_level": {"−1.5 to 0 eV": 0.37, "−0.3 to 0 eV": 0.38, "0 to 0.3 eV": 0.43, "0 to 1.5 eV": 0.42}, "shares_at_the_fermi_level_percent": {"Sn 5p": 18, "Sn 5s": 1, "the rest": 81}, "states_at_the_fermi_level_per_eV_per_atom_of_its_element": {"Sn 5s": 0.046, "Sn 5p": 0.6}}, "structure": {"cell": {"a": 6.337, "c": 5.186}, "sites": [["Mg", "1a", 0, 0, 0], ["Mg", "3j", 0.5015, 0.4985, 0], ["Mg", "3k", 0.8341, 0.1659, 0.5], ["Sn", "1d", "1/3", "2/3", 0.5]], "relaxed_in": "r²SCAN", "starting_structure": "a calculated one from the Materials Project"}, "ground_state": {"method": "r²SCAN", "program": "our DFT code", "energy_above_hull_meV_per_atom": 54, "magnetic_order": "none"}, "notes_on_the_results": {"notes": ["Within 1.5 eV of the Fermi level the density of states, per eV and atom and averaged over about 0.1 eV, is highest (0.48) at +0.85 eV. Within 1.5 eV of the Fermi level it is lowest (0.33) at +0.45 eV.", "The rest of the states lies in shells that aren't named, such as most elements' outer s, or in no orbital, as between the atoms. At the Fermi level it is so large that the named shells are a poor description. Most metals' empty p shells aren't projected on, so their neighbours' counts and shares take in part of that weight.", "The remaining notes are on the crystal's structure and ground state.", "Another structure of this formula, one from Alexandria in space group I4/mmm, lies 12 meV per atom below the crystal."]}, "run_times": {"this_property": ["Our DFT code, r²SCAN single point with density of states (8 atoms, 7×7×7 k-mesh, 1,872-point k-mesh for the density of states): 2.1 min on 4 vCPUs (Intel Xeon)."]}}